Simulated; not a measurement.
{"series": "The ions of Hf(OH)2X, in the gas", "what_changes": "the ligand X", "about": "These values are gathered from the members' own records, and the series may have further members that aren't given here. A pair of members is compared in the methods that have both. The methods disagree on it if two put it in opposite orders, each by more than any stated margin, and it's otherwise too close to tell if one is within that margin. Signs are counted likewise. A percentage is null where the mean size is within the margin. Agreement between methods doesn't show that they're right.", "quantities": [{"quantity": "the vertical ionisation energy, in eV", "methods_and_checks": ["Single points in PySCF, in a triple-zeta basis with diffuse functions (quadruple zeta for CCSD(T)), on ωB97X-D3(BJ) structures, with a shared spin–orbit shift and, unless the value is vertical, zero-point energy. A member may never have been made. The check that follows covers only the members that are marked as within it. On 24 measured vertical ionisation energies of transition metals' compounds (d⁰ and d¹⁰ halides and oxides, metallocenes and two carbonyls), ωB97M-V is off by a mean of 0.22 eV (2.3%), which passes the limit of 5% that was set beforehand, as do its trends."], "members": [{"member": "HfCp(OH)2 (X = Cp)", "ωB97M-V": 5.9, "PBE0-D3(BJ)": 5.96, "r²SCAN-D4": 6.05, "B2GP-PLYP-D3(BJ)": 5.9, "CCSD(T)": 5.94}, {"member": "HfF(OH)2 (X = F)", "ωB97M-V": 7.14, "PBE0-D3(BJ)": 7.24, "r²SCAN-D4": 7.3, "B2GP-PLYP-D3(BJ)": 7.17, "CCSD(T)": 7.15}, {"member": "HfCl(OH)2 (X = Cl)", "ωB97M-V": 7.1, "PBE0-D3(BJ)": 7.18, "r²SCAN-D4": 7.24, "B2GP-PLYP-D3(BJ)": 7.11, "CCSD(T)": 7.11}, {"member": "Hf(NMe2)(OH)2 (X = NMe2, dimethylamido)", "ωB97M-V": 6.12, "PBE0-D3(BJ)": 6.18, "r²SCAN-D4": 6.24, "B2GP-PLYP-D3(BJ)": 6.1, "CCSD(T)": 6.12}, {"member": "Hf(OH)3 (X = OH, hydroxo)", "ωB97M-V": 6.6, "PBE0-D3(BJ)": 6.7, "r²SCAN-D4": 6.76, "B2GP-PLYP-D3(BJ)": 6.62, "CCSD(T)": 6.62}], "agreement": {"margin": 0.05, "all methods": {"on_each_member's_sign": {"agree": 5, "disagree": 0}, "on_each_pair's_order": {"agree": 9, "disagree": 0, "too_close_to_tell": 1}}, "PBE0-D3(BJ) against ωB97M-V": {"on_each_member's_sign": {"agree": 5, "disagree": 0}, "on_each_pair's_order": {"agree": 9, "disagree": 0, "too_close_to_tell": 1}, "mean_difference": 0.08, "mean_absolute_difference_as_percent_of_the_mean_size": 1.2, "mean_absolute_difference_in_changes_between_members_as_percent_of_their_mean_size": 3.5}, "r²SCAN-D4 against ωB97M-V": {"on_each_member's_sign": {"agree": 5, "disagree": 0}, "on_each_pair's_order": {"agree": 9, "disagree": 0, "too_close_to_tell": 1}, "mean_difference": 0.146, "mean_absolute_difference_as_percent_of_the_mean_size": 2.2, "mean_absolute_difference_in_changes_between_members_as_percent_of_their_mean_size": 2.9}, "B2GP-PLYP-D3(BJ) against ωB97M-V": {"on_each_member's_sign": {"agree": 5, "disagree": 0}, "on_each_pair's_order": {"agree": 9, "disagree": 0, "too_close_to_tell": 1}, "mean_difference": 0.008, "mean_absolute_difference_as_percent_of_the_mean_size": 0.2, "mean_absolute_difference_in_changes_between_members_as_percent_of_their_mean_size": 3.5}, "CCSD(T) against ωB97M-V": {"on_each_member's_sign": {"agree": 5, "disagree": 0}, "on_each_pair's_order": {"agree": 9, "disagree": 0, "too_close_to_tell": 1}, "mean_difference": 0.016, "mean_absolute_difference_as_percent_of_the_mean_size": 0.2, "mean_absolute_difference_in_changes_between_members_as_percent_of_their_mean_size": 2.6}}}, {"quantity": "the adiabatic ionisation energy, in eV", "methods_and_checks": ["Single points in PySCF, in a triple-zeta basis with diffuse functions (quadruple zeta for CCSD(T)), on ωB97X-D3(BJ) structures, with a shared spin–orbit shift and, unless the value is vertical, zero-point energy. A member may never have been made. Each ion has the lowest form that any start reached. Other isomers weren't searched for, and may lie lower. The check that follows covers only the members that are marked as within it. On 23 measured adiabatic ionisation energies of transition metals' compounds (small oxides, carbonyls, Cp compounds and three monofluorides), ωB97M-V is off by a mean of 0.22 eV (2.9%), which passes the limit of 5% that was set beforehand, as do its trends."], "members": [{"member": "HfCp(OH)2 (X = Cp)", "ωB97M-V": 5.81, "PBE0-D3(BJ)": 5.86, "r²SCAN-D4": 5.95, "B2GP-PLYP-D3(BJ)": 5.84, "CCSD(T)": 5.89}, {"member": "HfF(OH)2 (X = F)", "ωB97M-V": 6.87, "PBE0-D3(BJ)": 6.91, "r²SCAN-D4": 6.93, "B2GP-PLYP-D3(BJ)": 6.91, "CCSD(T)": 6.93}, {"member": "HfCl(OH)2 (X = Cl)", "ωB97M-V": 6.86, "PBE0-D3(BJ)": 6.88, "r²SCAN-D4": 6.92, "B2GP-PLYP-D3(BJ)": 6.88, "CCSD(T)": 6.91}, {"member": "Hf(NMe2)(OH)2 (X = NMe2, dimethylamido)", "ωB97M-V": 5.93, "PBE0-D3(BJ)": 5.97, "r²SCAN-D4": 6.02, "B2GP-PLYP-D3(BJ)": 5.93, "CCSD(T)": 5.98}, {"member": "Hf(OH)3 (X = OH, hydroxo)", "ωB97M-V": 6.38, "PBE0-D3(BJ)": 6.42, "r²SCAN-D4": 6.46, "B2GP-PLYP-D3(BJ)": 6.42, "CCSD(T)": 6.45}], "agreement": {"margin": 0.05, "all methods": {"on_each_member's_sign": {"agree": 5, "disagree": 0}, "on_each_pair's_order": {"agree": 9, "disagree": 0, "too_close_to_tell": 1}}, "PBE0-D3(BJ) against ωB97M-V": {"on_each_member's_sign": {"agree": 5, "disagree": 0}, "on_each_pair's_order": {"agree": 9, "disagree": 0, "too_close_to_tell": 1}, "mean_difference": 0.038, "mean_absolute_difference_as_percent_of_the_mean_size": 0.6, "mean_absolute_difference_in_changes_between_members_as_percent_of_their_mean_size": 2.0}, "r²SCAN-D4 against ωB97M-V": {"on_each_member's_sign": {"agree": 5, "disagree": 0}, "on_each_pair's_order": {"agree": 9, "disagree": 0, "too_close_to_tell": 1}, "mean_difference": 0.086, "mean_absolute_difference_as_percent_of_the_mean_size": 1.4, "mean_absolute_difference_in_changes_between_members_as_percent_of_their_mean_size": 6.2}, "B2GP-PLYP-D3(BJ) against ωB97M-V": {"on_each_member's_sign": {"agree": 5, "disagree": 0}, "on_each_pair's_order": {"agree": 9, "disagree": 0, "too_close_to_tell": 1}, "mean_difference": 0.026, "mean_absolute_difference_as_percent_of_the_mean_size": 0.4, "mean_absolute_difference_in_changes_between_members_as_percent_of_their_mean_size": 3.3}, "CCSD(T) against ωB97M-V": {"on_each_member's_sign": {"agree": 5, "disagree": 0}, "on_each_pair's_order": {"agree": 9, "disagree": 0, "too_close_to_tell": 1}, "mean_difference": 0.062, "mean_absolute_difference_as_percent_of_the_mean_size": 1.0, "mean_absolute_difference_in_changes_between_members_as_percent_of_their_mean_size": 2.6}}}, {"quantity": "the adiabatic electron affinity, in eV", "methods_and_checks": ["Single points in PySCF, in a triple-zeta basis with diffuse functions (quadruple zeta for CCSD(T)), on ωB97X-D3(BJ) structures, with a shared spin–orbit shift and, unless the value is vertical, zero-point energy. A member may never have been made. Each ion has the lowest form that any start reached. Other isomers weren't searched for, and may lie lower. The check that follows covers only the members that are marked as within it. On 36 measured adiabatic electron affinities of transition metals' compounds (mostly oxides and carbonyls, with only two halides), ωB97M-V is off by a mean of 0.20 eV (9.8%), which passes the limit of 12% that was set beforehand, as do its trends."], "members": [{"member": "HfCp(OH)2 (X = Cp)", "ωB97M-V": 0.06, "PBE0-D3(BJ)": 0.08, "r²SCAN-D4": 0.06, "B2GP-PLYP-D3(BJ)": 0.17, "CCSD(T)": 0.25}, {"member": "HfF(OH)2 (X = F)", "ωB97M-V": 0.68, "PBE0-D3(BJ)": 0.63, "r²SCAN-D4": 0.55, "B2GP-PLYP-D3(BJ)": 0.69, "CCSD(T)": 0.77}, {"member": "HfCl(OH)2 (X = Cl)", "ωB97M-V": 0.74, "PBE0-D3(BJ)": 0.7, "r²SCAN-D4": 0.62, "B2GP-PLYP-D3(BJ)": 0.77, "CCSD(T)": 0.86}, {"member": "Hf(NMe2)(OH)2 (X = NMe2, dimethylamido)", "ωB97M-V": 0.34, "PBE0-D3(BJ)": 0.32, "r²SCAN-D4": 0.25, "B2GP-PLYP-D3(BJ)": 0.37, "CCSD(T)": 0.47}, {"member": "Hf(OH)3 (X = OH, hydroxo)", "ωB97M-V": 0.44, "PBE0-D3(BJ)": 0.42, "r²SCAN-D4": 0.34, "B2GP-PLYP-D3(BJ)": 0.46, "CCSD(T)": 0.54}], "agreement": {"margin": 0.05, "all methods": {"on_each_member's_sign": {"agree": 5, "disagree": 0}, "on_each_pair's_order": {"agree": 10, "disagree": 0}}, "PBE0-D3(BJ) against ωB97M-V": {"on_each_member's_sign": {"agree": 5, "disagree": 0}, "on_each_pair's_order": {"agree": 10, "disagree": 0}, "mean_difference": -0.022, "mean_absolute_difference_as_percent_of_the_mean_size": 6.6, "mean_absolute_difference_in_changes_between_members_as_percent_of_their_mean_size": 9.4}, "r²SCAN-D4 against ωB97M-V": {"on_each_member's_sign": {"agree": 5, "disagree": 0}, "on_each_pair's_order": {"agree": 10, "disagree": 0}, "mean_difference": -0.088, "mean_absolute_difference_as_percent_of_the_mean_size": 19.5, "mean_absolute_difference_in_changes_between_members_as_percent_of_their_mean_size": 17.1}, "B2GP-PLYP-D3(BJ) against ωB97M-V": {"on_each_member's_sign": {"agree": 5, "disagree": 0}, "on_each_pair's_order": {"agree": 10, "disagree": 0}, "mean_difference": 0.04, "mean_absolute_difference_as_percent_of_the_mean_size": 8.8, "mean_absolute_difference_in_changes_between_members_as_percent_of_their_mean_size": 12.4}, "CCSD(T) against ωB97M-V": {"on_each_member's_sign": {"agree": 5, "disagree": 0}, "on_each_pair's_order": {"agree": 10, "disagree": 0}, "mean_difference": 0.126, "mean_absolute_difference_as_percent_of_the_mean_size": 27.9, "mean_absolute_difference_in_changes_between_members_as_percent_of_their_mean_size": 13.5}}}, {"quantity": "the peak of the total cross section for ionisation by electrons, in Å²", "methods_and_checks": ["The binary-encounter-Bethe (BEB) model, on PySCF's Hartree–Fock orbitals with its threshold moved to DFT's ionisation energy, or on G₀W₀'s levels from ωB97X-D3(BJ). Both have core potentials beyond Ne. On 1 measured peak cross section of a transition metal's compound, BEB on Hartree–Fock's levels is off by 0.30 Å² (2.0%), but that is too few to judge."], "members": [{"member": "HfCp(OH)2 (X = Cp)", "BEB on Hartree–Fock's levels": 18.8, "BEB on G₀W₀'s levels": 21.7}, {"member": "HfF(OH)2 (X = F)", "BEB on Hartree–Fock's levels": 8.5, "BEB on G₀W₀'s levels": 10.0}, {"member": "HfCl(OH)2 (X = Cl)", "BEB on Hartree–Fock's levels": 10.9, "BEB on G₀W₀'s levels": 12.4}, {"member": "Hf(NMe2)(OH)2 (X = NMe2, dimethylamido)", "BEB on Hartree–Fock's levels": 16.0, "BEB on G₀W₀'s levels": 18.4}, {"member": "Hf(OH)3 (X = OH, hydroxo)", "BEB on Hartree–Fock's levels": 9.74, "BEB on G₀W₀'s levels": 11.4}], "agreement": {"BEB on G₀W₀'s levels against BEB on Hartree–Fock's levels": {"on_each_member's_sign": {"agree": 5, "disagree": 0}, "on_each_pair's_order": {"agree": 10, "disagree": 0}, "mean_difference": 1.99, "mean_absolute_difference_as_percent_of_the_mean_size": 15.6, "mean_absolute_difference_in_changes_between_members_as_percent_of_their_mean_size": 13.8}}}, {"quantity": "the mean static electronic polarisability, in Å³", "methods_and_checks": ["ωB97M-V without its VV10 term, in PySCF, with all electrons in x2c-TZVPPall and diffuse functions. The polarisability is the electronic part alone, from the dipole in small static fields. The check that follows covers only the members that are marked as within it. On 16 measured polarisabilities (of hydrides, halides, three metallocenes and OsO4), ωB97M-V is off by a mean of 0.31 Å³ (3.6%), which passes the limit of 6% that was set beforehand, as do its trends."], "members": [{"member": "HfCp(OH)2 (X = Cp)", "ωB97M-V": 15.6}, {"member": "HfF(OH)2 (X = F)", "ωB97M-V": 8.6}, {"member": "HfCl(OH)2 (X = Cl)", "ωB97M-V": 10.4}, {"member": "Hf(NMe2)(OH)2 (X = NMe2, dimethylamido)", "ωB97M-V": 14.5}, {"member": "Hf(OH)3 (X = OH, hydroxo)", "ωB97M-V": 9.58}]}]}